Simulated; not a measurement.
{"formula": "Pu2IBr3", "space_group": "C2/m", "property": "magnetic ground state among collinear orders", "method": {"name": "r²SCAN+rVV10", "program": "dft", "known_error": "On compounds of Ce, Yb and the actinides in our tests, it told rightly whether a magnet has a net moment or is an antiferromagnet in 29 of 41, and gave moments to 30 of 43 that have no magnetic order. Its competing phases and elements may have used any of our builds. Put on one zero, their energies agreed within 0.13 meV per atom in nine of ten, but about one magnetic run in fifty ended in another state."}, "notes": ["The moments are spins alone, and a site's is that within a sphere whose radius is about 0.4 of its atom's shortest bond.", "A label such as Pu1 counts that element's sites, in the structure's order.", "A partly filled 5f shell has several states in r²SCAN, and a calculation can end in one that is up to 0.1 eV per atom above the lowest, with another gap and another ranking of the magnetic orders. In our tests, r²SCAN's volumes for metals with moments on plutonium ran from 6% too small to 10% too large. In our tests, r²SCAN put plutonium's dihalides, Pu₂Cl₅ and Pu₂Br₅ 50 to 150 meV per atom below mixtures of the metal and the trihalide. That is doubtful, since a study of the phase diagram of Pu and PuCl₃ found no lower chloride (Los Alamos report LADC-5728).", "The moments on plutonium are the spins alone, without the orbital moment, which opposes the spin and is usually as large or larger. The real moments on plutonium, and their order, may be quite different, and in many such metals they vanish. With five 5f electrons plutonium's real moment is about 1 μB at most, and with six it is zero, so a larger spin here doesn't mean a larger real moment.", "Spin–orbit coupling, which is left out, splits the 5f bands of plutonium, and DFT can miss strong correlation in them, so the real states at the Fermi level may be quite different.", "Without a U, r²SCAN+rVV10 can turn an insulating oxide or halide with moments into a metal.", "r²SCAN+rVV10 can give a metal moments that are too large, or that the real one lacks, and can choose the wrong order."], "caution": "Some of these results are doubtful; see the notes after them.", "structure": {"cell": {"a": 15.742, "b": 4.051, "c": 13.993, "beta": 117.3}, "sites": [["Pu", "4i", 0.2488, 0, 0.3659], ["Pu", "4i", 0.2491, 0, 0.8841], ["I", "4i", 0.4004, 0, 0.2808], ["Br", "4i", 0.1125, 0, 0.9754], ["Br", "4i", 0.1268, 0, 0.4774], ["Br", "4i", 0.3802, 0, 0.7814]], "relaxed_in": "r²SCAN+rVV10", "starting_structure": "a calculated one from the Alexandria database"}, "values": {"magnetic_order": "antiferromagnetic", "kind_of_order_is_decided_in_this_method": false, "net_moment_μB_per_formula_unit": 0.0, "site_moments_μB": {"Pu1": [5.28, -5.28], "Pu2": [5.29, -5.29], "I": [0.04, -0.04]}, "list_of_orders": [{"order": "the ground state's order (spins opposed in none of the Pu2–Pu2 pairs at 3.82 Å, none of the Pu1–Pu1 pairs at 4.21 Å, none of the Pu1–Pu2 pairs at 6.97 Å and half at 7.01 Å)", "energy_meV_per_magnetic_atom": -0.8}, {"order": "parallel spins", "energy_meV_per_magnetic_atom": 0}, {"order": "spins opposed in none of the Pu2–Pu2 pairs at 3.82 Å, none of the Pu1–Pu1 pairs at 4.21 Å, none of the Pu1–Pu2 pairs at 6.97 Å and all at 7.01 Å", "energy_meV_per_magnetic_atom": 2.3}, {"order": "spins opposed in all of the Pu2–Pu2 pairs at 3.82 Å, none of the Pu1–Pu1 pairs at 4.21 Å, none of the Pu1–Pu2 pairs at 6.97 Å and none at 7.01 Å", "energy_meV_per_magnetic_atom": 78}]}, "ground_state": {"method": "r²SCAN+rVV10", "program": "dft", "energy_above_hull_meV_per_atom": 39}, "notes_on_the_results": {"notes": ["By their coarse meshes of k-points, the list's energies can be several meV off.", "The magnetic order is undecided, since the lowest states are too close to rank with confidence. One of them has a net moment of 12.0 μB per formula unit, and the values are for another. Spins are parallel out to 6.88 Å, and opposed in half of the Pu1–Pu2 pairs at 6.97 Å and in none at 7.02 Å. The spins form (100) layers 7.0 Å apart, two up and two down.", "This is the lowest state found from 25 collinear starts. The list's distances and energies, per Pu, are from rougher runs with fewer k-points, on the structure relaxed from parallel spins. With the two compared states relaxed and with the full k-points, this state lies 1.4 meV per Pu below parallel spins. The list leaves out further states, from +30 up.", "In its magnetic order, a distortion shifts atoms by up to 0.06 Å, which is averaged out in the structure that is given. Before that averaging, half of Pu1 has 5 Br (2 at 2.94, 2 at 2.98 and 1 at 3.00 Å) and half has 5 Br (2 at 2.94, 1 at 2.95 and 2 at 2.96 Å); half of Pu2 has 4 Br (1 at 2.94, 2 at 2.96 and 1 at 3.01 Å) and half has 4 Br (2 at 2.97, 1 at 2.98 and 1 at 3.00 Å).", "A further run with spin–orbit coupling didn't finish."]}}